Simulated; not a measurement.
{"formula": "Sr3Au3Zn2", "space_group": "Cmcm", "property": "Mössbauer parameters", "of": {"nucleus": "197Au"}, "method": {"name": "r²SCAN", "program": "dft", "known_error": "Those of linear gold(I) were 11 to 38% too small, and those of square-planar gold(III) up to 1.9 mm/s off, most of all where the measured one is near zero."}, "notes": ["Spin–orbit coupling is left out, which can move the gradients at and beside Au. In our tests it moved some heavy elements' by next to nothing, and Bi's in Bi₂Se₃ by over half.", "The line was fitted to shifts from −1.47 to +2.45 mm/s, so one outside that range may be further off."], "values": {"sites": {"Au1": {"isomer_shift_mm_per_s": null, "quadrupole_splitting_mm_per_s": -2.3, "Vzz_1e21_V_per_m2": -21.0, "asymmetry": 0.46, "Vzz_axis": "along c"}, "Au2": {"isomer_shift_mm_per_s": null, "quadrupole_splitting_mm_per_s": 1.2, "Vzz_1e21_V_per_m2": 11.2, "asymmetry": 0.21, "Vzz_axis": "at 78° to its shortest bond (to Zn)"}}}, "structure": {"cell": {"a": 4.592, "b": 11.318, "c": 15.583}, "sites": [["Sr", "4c", 0, 0.1231, 0.25], ["Sr", "8f", 0, 0.4108, 0.1044], ["Au", "4c", 0, 0.8224, 0.25], ["Au", "8f", 0, 0.1216, 0.0416], ["Zn", "8f", 0, 0.2902, 0.5954]], "relaxed_in": "r²SCAN", "starting_structure": "a calculated one from the Alexandria database"}, "ground_state": {"method": "r²SCAN", "program": "dft", "energy_above_hull_meV_per_atom": 15, "magnetic_order": "none"}, "notes_on_the_results": {"notes": ["The parameters are for atoms at rest. Velocities are for the γ ray of 77.3 keV. The splitting has the sign of eQVzz, for the ground level's tabulated quadrupole moment Q of +547 mb (Stone, IAEA, INDC(NDS)-0833, 2021). A site's number counts its element's sites in the structure's order.", "At Au1 the isomer shift comes out as +6.18 mm/s.", "At Au2 the isomer shift comes out as +5.61 mm/s.", "By Löwdin's projections in the DFT code, Au1's d orbitals hold 9.71 electrons, and dxy + dx²−y² − (dxz + dyz)/2 − dz² is 0.00, with z along the axis of Vzz; Au2's d orbitals hold 9.73 electrons, and dxy + dx²−y² − (dxz + dyz)/2 − dz² is 0.00, with z along the axis of Vzz. These counts move charge from anions to cations, so they compare only between sites with like neighbours, and to about 0.03 electron. A positive imbalance makes Vzz more positive, but uneven p orbitals, which aren't counted, often outweigh it.", "The isomer shift is against a source in Pt, from the density at the nucleus by a straight line that is fitted to the measured shifts of 12 sites. It misses those by nearly a fifth of their range, so the shift isn't given as a value."]}, "run_times": {"this_property": ["r²SCAN single point with electric field gradients (16 atoms, 480 k-points): 99 s on 4 vCPUs (Intel Xeon).", "r²SCAN single point with electric field gradients on a coarser k-mesh as a check (16 atoms, 288 k-points): 2.6 min on 4 vCPUs (Intel Xeon).", "r²SCAN single point (16 atoms, 288 k-points): 30 s on 16 vCPUs (AMD EPYC).", "Together these used 25 vCPU-minutes."]}}